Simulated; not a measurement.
{"material": "amorphous Si₀.₇Al₀.₃O₁.₅₉N₀.₁₈ on monolayer MoS₂", "family": "amorphous insulators on monolayer channels", "design": {"channel": "MoS2", "host": "Si", "guest": "Al", "share": 0.3, "nitrogen": 0.1}, "what": "one cell of amorphous Si₀.₇Al₀.₃O₁.₅₉N₀.₁₈", "formula": "Al13N7O69Si30", "method": "Quenched from the melt with the learned potential PET-MAD, which also gave the vibrations, and relaxed with its cell in r²SCAN (our DFT code). The gap with vibrations is from one snapshot, so its difference from the gap at rest is noisy. A gap is at Γ. It passes over one filled level for every 20 anions, and up to as many empty ones that are spread over fewer than ten atoms. The optical permittivity is from r²SCAN in VASP.", "check_against_measurements": {"summary": "This method failed its check, against 20 barriers for holes by photoemission on MoS₂ and WS₂ of one or more layers. A change of insulator was 1.31 eV off (root mean square), where 0.5 was allowed and predicting no change gives 1.28. The values were 1.0 eV off, and the worst, one each of TiO₂ and ZnO, 2.5 eV. Three changes of channel on silica were 0.95 eV off, against 0.57. Six conduction edges by internal photoemission were from 0.4 eV too low to 1.4 eV too high. These figures are from before hydrogen was tethered to the anions in the melt. The channel's gap, which the barrier for electrons subtracts, is unchecked, as are the density, the permittivity and the bonds.", "properties": {}}, "caveats": ["By our own rule, a cell is partly crystallised if its cations' strongest Bragg peak is over half a perfect crystal's. Glassy ones have 0.15 to 0.4 of it, and some lie between.", "The hybrid's gaps of these glasses can miss those of real films by about 2 eV either way. Silica's is 9.9 eV against a measured 8.9 (Afanas'ev and Stesmans, 2000)."], "quench_ps": 13.8, "partly_crystallised": false, "density_g_cm3": 2.475, "optical_permittivity_zz": 2.404, "gap_ev": {"r2scan": 4.584, "hse06": 5.549, "dielectric_dependent_pbe0": 7.858, "dielectric_dependent_pbe0_with_vibrations": 7.948}, "cations": {"Al": {"anions_around": 4.077, "median_bond_angstrom": 1.802}, "Si": {"anions_around": 4.033, "median_bond_angstrom": 1.63}}, "largest_force_left_ev_angstrom": 0.045, "structure_from_learned_potential": {"lattice_angstrom": [[11.724, 0.0, 0.0], [0.0, 11.724, 0.0], [0.0, 0.0, 11.724]], "sites_fractional": [["O", 0.543, 0.6689, 0.3393], ["O", 0.9525, 0.1248, 0.7021], ["O", 0.8545, 0.5138, 0.6109], ["O", 0.3178, 0.3648, 0.5439], ["Si", 0.5495, 0.9476, 0.7202], ["Si", 0.9878, 0.7867, 0.6376], ["Al", 0.593, 0.185, 0.5957], ["Si", 0.9508, 0.2182, 0.0321], ["O", 0.4038, 0.3914, 0.3333], ["O", 0.2196, 0.5201, 0.795], ["O", 0.4377, 0.8283, 0.2259], ["Si", 0.7885, 0.026, 0.1307], ["O", 0.9797, 0.8307, 0.3508], ["O", 0.0528, 0.7636, 0.9626], ["Al", 0.3365, 0.605, 0.7994], ["Si", 0.3671, 0.8642, 0.1155], ["Al", 0.238, 0.2526, 0.5897], ["O", 0.24, 0.2959, 0.7458], ["O", 0.057, 0.4933, 0.5251], ["Al", 0.3616, 0.9952, 0.6264], ["O", 0.4262, 0.8152, 0.991], ["Si", 0.1402, 0.206, 0.1879], ["O", 0.8099, 0.0805, 0.8551], ["Si", 0.516, 0.3964, 0.756], ["O", 0.5777, 0.4561, 0.0881], ["O", 0.1326, 0.2034, 0.5046], ["Si", 0.3853, 0.3073, 0.2235], ["O", 0.9652, 0.4932, 0.9889], ["O", 0.325, 0.6363, 0.2819], ["O", 0.9127, 0.3095, 0.5744], ["O", 0.9802, 0.9422, 0.8736], ["O", 0.855, 0.3051, 0.982], ["O", 0.8433, 0.4233, 0.7951], ["Si", 0.5879, 0.5659, 0.4213], ["O", 0.4207, 0.4891, 0.7038], ["O", 0.9714, 0.7365, 0.766], ["O", 0.0103, 0.1589, 0.919], ["O", 0.8871, 0.1179, 0.1002], ["O", 0.1845, 0.1196, 0.0857], ["Si", 0.445, 0.6889, 0.2482], ["Si", 0.631, 0.2206, 0.1639], ["Si", 0.509, 0.3593, 0.0245], ["O", 0.4674, 0.6424, 0.1195], ["Si", 0.7459, 0.6344, 0.0253], ["N", 0.1321, 0.5489, 0.1021], ["O", 0.6797, 0.6235, 0.5052], ["O", 0.7299, 0.3139, 0.1864], ["O", 0.7442, 0.951, 0.0213], ["Si", 0.9598, 0.8629, 0.2149], ["N", 0.5171, 0.2432, 0.2525], ["Si", 0.0596, 0.1152, 0.428], ["Si", 0.7372, 0.97, 0.8869], ["Si", 0.9455, 0.0743, 0.8307], ["O", 0.7288, 0.63, 0.7509], ["O", 0.368, 0.0009, 0.0973], ["O", 0.0699, 0.1486, 0.2924], ["O", 0.6361, 0.711, 0.9895], ["O", 0.5529, 0.27, 0.4836], ["Si", 0.9881, 0.6926, 0.3224], ["Al", 0.1978, 0.6373, 0.21], ["O", 0.4943, 0.2612, 0.7158], ["Si", 0.0876, 0.4252, 0.047], ["O", 0.3846, 0.3465, 0.0888], ["Si", 0.1617, 0.4002, 0.8001], ["O", 0.0325, 0.9194, 0.6376], ["O", 0.2563, 0.2581, 0.2408], ["O", 0.6147, 0.993, 0.8338], ["O", 0.8382, 0.9294, 0.2142], ["O", 0.6795, 0.0915, 0.18], ["Si", 0.8512, 0.4306, 0.9316], ["O", 0.4873, 0.5185, 0.503], ["N", 0.9778, 0.7186, 0.1804], ["O", 0.6413, 0.4283, 0.7092], ["Si", 0.1322, 0.8921, 0.5366], ["Al", 0.7402, 0.7684, 0.7058], ["O", 0.7413, 0.1669, 0.6099], ["O", 0.1093, 0.9865, 0.4376], ["Al", 0.8231, 0.6315, 0.5102], ["O", 0.2409, 0.7978, 0.1207], ["O", 0.3394, 0.1432, 0.9108], ["N", 0.4132, 0.9354, 0.7571], ["O", 0.142, 0.3697, 0.9322], ["O", 0.5775, 0.2375, 0.0339], ["Si", 0.9362, 0.804, 0.8824], ["Al", 0.1461, 0.6102, 0.4965], ["O", 0.4547, 0.6156, 0.8905], ["Si", 0.9755, 0.4253, 0.6085], ["Al", 0.683, 0.4581, 0.1961], ["Al", 0.1309, 0.8682, 0.0364], ["Al", 0.3591, 0.2009, 0.777], ["O", 0.7954, 0.851, 0.8281], ["N", 0.0474, 0.2975, 0.1146], ["O", 0.1169, 0.6359, 0.3429], ["Si", 0.3702, 0.4878, 0.5637], ["Al", 0.005, 0.6409, 0.0499], ["O", 0.0468, 0.9343, 0.1365], ["O", 0.2778, 0.7376, 0.8054], ["Si", 0.7583, 0.5023, 0.7198], ["O", 0.8977, 0.6173, 0.3885], ["N", 0.0893, 0.7472, 0.5435], ["O", 0.2805, 0.5886, 0.5531], ["O", 0.0467, 0.3995, 0.7243], ["O", 0.3159, 0.1342, 0.646], ["Al", 0.3355, 0.8566, 0.8588], ["Si", 0.5353, 0.3398, 0.3658], ["O", 0.7461, 0.5145, 0.9535], ["O", 0.528, 0.0447, 0.6144], ["O", 0.8517, 0.7601, 0.5942], ["Si", 0.8781, 0.1759, 0.5926], ["O", 0.9283, 0.116, 0.4767], ["O", 0.4866, 0.3853, 0.8892], ["Si", 0.4999, 0.6866, 0.995], ["Si", 0.2825, 0.066, 0.0068], ["O", 0.2296, 0.9461, 0.943], ["O", 0.2659, 0.9083, 0.5608], ["O", 0.863, 0.7041, 0.9758], ["O", 0.6215, 0.8435, 0.6693], ["O", 0.7549, 0.5888, 0.1541], ["N", 0.628, 0.4519, 0.3435]]}, "structure_after_r2scan": {"lattice_angstrom": [[11.769, -0.104, 0.034], [-0.104, 11.505, 0.259], [0.034, 0.259, 11.877]], "sites_fractional": [["O", 0.5454, 0.673, 0.3403], ["O", 0.951, 0.1249, 0.7004], ["O", 0.8603, 0.5197, 0.6169], ["O", 0.3162, 0.3726, 0.5483], ["Si", 0.5467, 0.9475, 0.7224], ["Si", 0.9893, 0.7874, 0.6429], ["Al", 0.5931, 0.186, 0.5945], ["Si", 0.9512, 0.2156, 0.0304], ["O", 0.4009, 0.3864, 0.3273], ["O", 0.2217, 0.5181, 0.7719], ["O", 0.437, 0.8281, 0.2233], ["Si", 0.7823, 0.019, 0.1276], ["O", 0.9836, 0.8325, 0.3439], ["O", 0.0536, 0.7614, 0.9627], ["Al", 0.3354, 0.6041, 0.8024], ["Si", 0.366, 0.8622, 0.1139], ["Al", 0.2336, 0.2552, 0.5869], ["O", 0.2308, 0.2898, 0.7434], ["O", 0.0665, 0.4922, 0.5334], ["Al", 0.3642, 0.9967, 0.6246], ["O", 0.4224, 0.8131, 0.9923], ["Si", 0.1401, 0.2012, 0.1854], ["O", 0.8097, 0.0864, 0.8576], ["Si", 0.5188, 0.3958, 0.7533], ["O", 0.5799, 0.4566, 0.0828], ["O", 0.1317, 0.2095, 0.4982], ["Si", 0.3865, 0.3022, 0.2205], ["O", 0.969, 0.4956, 0.987], ["O", 0.3275, 0.6288, 0.2814], ["O", 0.9106, 0.3138, 0.5744], ["O", 0.9797, 0.9451, 0.8747], ["O", 0.8544, 0.3051, 0.9875], ["O", 0.8382, 0.423, 0.8013], ["Si", 0.5921, 0.5648, 0.4192], ["O", 0.4262, 0.4944, 0.7043], ["O", 0.9666, 0.7356, 0.7713], ["O", 0.0094, 0.1652, 0.9156], ["O", 0.8856, 0.1098, 0.0963], ["O", 0.1835, 0.1168, 0.0847], ["Si", 0.4473, 0.6867, 0.25], ["Si", 0.6317, 0.2167, 0.1677], ["Si", 0.5137, 0.3566, 0.0218], ["O", 0.4746, 0.6409, 0.1254], ["Si", 0.743, 0.6387, 0.0249], ["N", 0.1332, 0.5471, 0.1063], ["O", 0.6851, 0.6209, 0.5002], ["O", 0.7289, 0.3137, 0.1884], ["O", 0.7326, 0.951, 0.0194], ["Si", 0.957, 0.8588, 0.2094], ["N", 0.517, 0.2393, 0.2536], ["Si", 0.0587, 0.1175, 0.4282], ["Si", 0.7342, 0.9721, 0.8857], ["Si", 0.9441, 0.0795, 0.8311], ["O", 0.7271, 0.6301, 0.7496], ["O", 0.3676, 0.0016, 0.0933], ["O", 0.0674, 0.1453, 0.2915], ["O", 0.6326, 0.7114, 0.982], ["O", 0.5467, 0.2679, 0.4823], ["Si", 0.9934, 0.6916, 0.3244], ["Al", 0.2008, 0.6357, 0.2113], ["O", 0.4913, 0.261, 0.714], ["Si", 0.0915, 0.4261, 0.0445], ["O", 0.3889, 0.342, 0.0855], ["Si", 0.1596, 0.3981, 0.7959], ["O", 0.0419, 0.9201, 0.6447], ["O", 0.2569, 0.2511, 0.2362], ["O", 0.6147, 0.9971, 0.829], ["O", 0.832, 0.9153, 0.2067], ["O", 0.6801, 0.0854, 0.1844], ["Si", 0.8522, 0.4335, 0.9346], ["O", 0.4912, 0.5154, 0.502], ["N", 0.978, 0.7126, 0.1831], ["O", 0.6444, 0.4252, 0.7024], ["Si", 0.1368, 0.8928, 0.5422], ["Al", 0.7409, 0.7739, 0.7086], ["O", 0.7402, 0.1647, 0.608], ["O", 0.1099, 0.9883, 0.4425], ["Al", 0.8263, 0.6394, 0.5133], ["O", 0.2385, 0.7937, 0.1232], ["O", 0.3379, 0.1484, 0.9084], ["N", 0.4106, 0.9387, 0.76], ["O", 0.1495, 0.3794, 0.9308], ["O", 0.5808, 0.2337, 0.038], ["Si", 0.9362, 0.8051, 0.8846], ["Al", 0.1515, 0.6147, 0.4992], ["O", 0.4453, 0.6097, 0.901], ["Si", 0.9764, 0.4271, 0.6133], ["Al", 0.6798, 0.4582, 0.1942], ["Al", 0.1294, 0.8653, 0.037], ["Al", 0.3542, 0.1981, 0.7705], ["O", 0.7943, 0.8559, 0.8272], ["N", 0.0487, 0.2934, 0.1101], ["O", 0.1225, 0.6398, 0.3455], ["Si", 0.3734, 0.4958, 0.566], ["Al", 0.0058, 0.638, 0.0556], ["O", 0.0426, 0.9337, 0.1282], ["O", 0.2734, 0.7355, 0.8137], ["Si", 0.7593, 0.5026, 0.7201], ["O", 0.9045, 0.6164, 0.3979], ["N", 0.0875, 0.7473, 0.5485], ["O", 0.2897, 0.6014, 0.5469], ["O", 0.0382, 0.3957, 0.7326], ["O", 0.3122, 0.1348, 0.6421], ["Al", 0.3309, 0.8568, 0.8624], ["Si", 0.5311, 0.3374, 0.3631], ["O", 0.7512, 0.5193, 0.957], ["O", 0.5255, 0.0446, 0.6124], ["O", 0.8529, 0.7674, 0.5975], ["Si", 0.8769, 0.1764, 0.5911], ["O", 0.9281, 0.1181, 0.4786], ["O", 0.4976, 0.3833, 0.8865], ["Si", 0.4972, 0.6834, 0.9979], ["Si", 0.2808, 0.068, 0.0055], ["O", 0.2285, 0.9466, 0.9443], ["O", 0.271, 0.907, 0.5606], ["O", 0.861, 0.7127, 0.9802], ["O", 0.6179, 0.8427, 0.6751], ["O", 0.75, 0.5937, 0.1537], ["N", 0.6248, 0.4521, 0.3398]]}, "run_times": ["r²SCAN and HSE06 on the channel in our DFT code, 2 runs (3 to 12 atoms): 8 to 30 s each on 16 vCPUs (AMD EPYC, Intel Xeon).", "melt, quench and vibrations of the glass with PET-MAD, 6 runs (119 atoms): 1,341 to 2,160 s each on 4 vCPUs (AMD EPYC, Intel Xeon).", "r²SCAN relaxation of the glass in our DFT code, 6 runs (119 atoms): 107 to 405 s each on 16 vCPUs (AMD EPYC, Intel Xeon).", "levels of the glass in our DFT code, once with HSE06 and twice with dielectric-dependent PBE0, 6 runs (119 atoms): 224 to 442 s each on 16 vCPUs (AMD EPYC, Intel Xeon).", "melt and quench of the film with PET-MAD, 16 runs (142 atoms): 2,195 to 3,516 s each on 4 vCPUs (AMD EPYC).", "relaxation of the sheet on the film with PET-MAD and D3, 16 runs (178 atoms): 545 to 875 s each on 4 vCPUs (AMD EPYC).", "r²SCAN+rVV10 relaxation of the stack in our DFT code, 16 runs (178 atoms): 58 to 179 s each on 16 vCPUs (AMD EPYC, Intel Xeon)."]}